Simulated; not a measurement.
{"formula": "Sr3(BO3)P", "space_group": "P6_3/mmc", "property": "point defect", "of": {"defect": "P on B's site"}, "method": {"name": "r²SCAN supercell at one k-point, searched from several starting structures in PBEsol, corrected for its size, and set against HSE06's band edges", "program": "VASP 6.6.1, with our DFT code for the band edges and the permittivity, our DFT code for the search for higher spins, and pydefect 0.10.1 for the correction", "known_error": "This sort of defect wasn't checked systematically, but donors' levels deeper than 0.1 eV were 0.4 eV from measured ones on average, and anion vacancies' 0.6 eV; formation energies were 0.5 eV off for Schottky and Frenkel pairs, nearly all in halides, and a like calculation of neutral oxygen vacancies was 0.8 eV off."}, "notes": ["Charges from +2 to 0 were calculated, in a supercell of 64 atoms whose images lie 10.5 Å apart. There, at one mean-value k-point, away from Γ, VASP relaxed ten defect structures with PBEsol, and then, with r²SCAN, the best at each charge that the defect held. A relaxation stops, often at its first step in the second functional, once it is predicted to gain under 4 meV more in the first or 8 meV in the second, and that gain is counted. One that runs out of steps may have up to 50 meV left. The size correction (after Kumagai and Oba) uses a static permittivity of 10.5 to 12.6 by axis.", "Aligned by the mean electrostatic potential, HSE06's valence-band top lies 0.37 eV below r²SCAN's, and its conduction-band bottom 0.03 eV below r²SCAN's, whose gap is 2.57 eV with the supercell's settings. Unless it is said below, a deep level stays put while those edges move, so its depth changes by that edge's shift.", "The remaining notes are on the crystal's structure and ground state.", "The gap in r²SCAN is typically 20 to 30% too narrow, by our tests."], "caution": "Some of these results are doubtful; see the notes after them.", "values": {"host_band_gap_eV": 2.91, "stable_charges": [1, 0], "further_charges_may_be_stable": true, "transition_levels": [{"charges": "+1/0", "above_valence_band_eV": 0.26, "below_conduction_band_eV": 2.65}], "formation_energy_with_fermi_level_at_valence_band_top_eV": {"+1": 0.42, "0": 0.69}, "formation_energy_with_fermi_level_in_mid_gap_eV": 0.69, "growth_for_these_energies": {"favours_the_defect": "most", "chemical_potentials_from_elements_at_0_K_eV": {"P": -0.86, "B": -1.85}, "in_equilibrium_with": ["solid SrO from the Materials Project", "solid SrP from the Materials Project", "solid Sr₃(PO₄)₂ from the Materials Project"]}, "opposite_growth": {"chemical_potentials_from_elements_at_0_K_eV": {"P": -2.23, "B": -0.47}, "in_equilibrium_with": ["solid SrB₆ from the Materials Project", "solid Sr₃(BO₃)₂ from the Materials Project", "solid SrO from the Materials Project"], "adds_to_formation_energy_eV": 2.75}, "unpaired_electrons": {"+1": 1, "0": 0}, "capture_of_a_carrier": {"charge_before": 1, "captures": "electron", "zero_phonon_line_eV": 2.65, "relaxation_energy_eV": 0.46, "mean_phonon_energy_meV": 72, "huang_rhys_factor": null, "classical_barrier_to_nonradiative_capture_eV": null, "emission_peak_if_radiative_eV": 2.19, "emission_width_at_300_K_eV": 0.46}}, "structure": {"cell": {"a": 5.262, "c": 12.742}, "sites": [["Sr", "2b", 0, 0, 0.25], ["Sr", "4f", "1/3", "2/3", 0.6009], ["B", "2c", "1/3", "2/3", 0.25], ["P", "2a", 0, 0, 0], ["O", "6h", 0.4845, 0.969, 0.25]], "relaxed_in": "r²SCAN", "starting_structure": "a measured one from the Crystallography Open Database"}, "ground_state": {"method": "r²SCAN", "program": "our DFT code", "energy_above_hull_meV_per_atom": 0, "magnetic_order": "none"}, "notes_on_the_results": {"notes": ["At a charge of +1, with one unpaired electron and 58% of the atoms' spin on three P, it has 3 O at 1.56 Å, where B had 3 O at 1.38 Å, and lies 0.7 Å off the site. At a charge of 0, it has 3 O at 1.59 Å, where B had 3 O at 1.38 Å, and lies 0.8 Å off the site.", "Where a closed shell's last filled and first empty orbitals lay close in energy and were at least partly localised, our DFT code relaxed it in r²SCAN both without spin and as a triplet. For the charge of +2, where they lay 0.06 eV apart, the triplet puts a hole into the valence band, and so isn't counted as a state of the defect; its total energy is 0.09 eV lower than the closed shell's. With the true, wider gap the defect might hold such a triplet, so the spin at +2 is unsure in r²SCAN. No state with opposed spins and no net moment was sought.", "At a charge of +1 the defect can capture an electron from the conduction-band bottom, which frees 2.65 eV. The atoms then move, and give 0.46 eV to phonons, so the emission peaks at 2.19 eV. Of that relaxation, 0.21 eV is the correction for the cell's size, mostly for the ions' polarisation beyond it. The motion and its forces are only those within the cell. By the forces that set off that motion, the phonons' mean energy is 72 meV. That makes the band 0.43 eV wide at half its height in the cold, and 0.46 eV at 300 K. The classical barrier to capture and the Huang–Rhys factor are too sensitive to the small forces that were left on the initial structure to be given. Any error in HSE06's gap passes into these energies. Stiff modes rule the phonons' mean energy, and far softer ones may rule the atoms' motion, so a Huang–Rhys factor made from that energy couldn't be trusted. In our tests in GaN, this method's emission peaks were 0.15 to 0.9 eV too low.", "No run was made at a negative charge, since the search stops where PBEsol shows no level of the defect's own for more electrons, so such a state isn't ruled out.", "This method gives each carrier all of its band edge's move from r²SCAN to HSE06, or none of it, though a carrier may really take a part. Carriers that several atoms near the defect share are given none, which may leave the calculated state too low at a charge of +2 and +1. So the energy at a charge of +2 turns on that, and isn't settled.", "These numbers aren't settled, and are only for information. With the Fermi level at the valence-band top, the formation energy came out at 0.73 eV at a charge of +2.", "O₂ is taken as no richer than at 1000 K and 1 bar, and all else is at 0 K. The supercell's shape and volume were held, and the strain around this P reaches its images, so the formation energies may be too high or too low.", "The level (+1/0) lies inside r²SCAN's own valence band, and would leave the gap if it moved with that edge to HSE06's. By this method, the last hole at a charge of +1 is bound hardly more deeply, if at all, than one that traps itself in the perfect crystal, which gains 0.20 eV with its self-interaction avoided. So it may belong or pass to the host, and that charge may not be stable. Only the nearest neighbours are listed, so longer bonds may be left out. HSE06 often makes so wide a gap too narrow, by a few tenths of an eV or, in the widest, by over 2 eV, so levels may lie further from one edge or both than is given, and one just inside the true gap may be missed. The edges' error also passes into the formation energies of charged states, and of those with a shallow or localised carrier."]}, "run_times": {"this_property": ["Our DFT code, r²SCAN single point (16 atoms, 50 k-points): 11 s on 4 vCPUs (AMD EPYC).", "Our DFT code, HSE06 single point with band energies (16 atoms, 50 k-points, bands at 2 k-points): 55 s on 16 vCPUs (AMD EPYC).", "Our DFT code, r²SCAN single point with band energies (16 atoms, 108 k-points, bands at 4 k-points): 12 s on 4 vCPUs (AMD EPYC).", "Our DFT code, r²SCAN DFPT Γ-point phonons, permittivity and Born charges with their ground state (16 atoms, 75 k-points, further k-points of its own for the field's response): 39 s on 16 vCPUs (AMD EPYC).", "pydefect, finite-size charge corrections, 10 runs: 2 to 3 s each on 4 vCPUs, summing to 26 s.", "Our DFT code, r²SCAN relaxation of a supercell's atoms, to compare its spins, 2 runs (64 atoms, 1 k-point): 2.0 min (2 steps) and 5.3 min (spin-polarised, 3 steps) on 4 vCPUs (Intel Xeon).", "Its runs, timed or not, include those on the perfect crystal, and any on an element, but not those behind its hull of competing phases."]}}